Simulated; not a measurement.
{"formula": "Ba3Ga2Si3", "space_group": "Cmcm", "property": "Bader charges", "method": {"name": "r²SCAN, with Bader's analysis of the density", "program": "our DFT code", "known_error": "In our tests on over 100 crystals, our DFT code's and VASP's mean charges of an element differed by 0.01 e in the median, and by about 0.3 e at most, in perchlorates, where our DFT code's match a calculation with all the electrons."}, "notes": ["Sites are numbered by element in the order of the structure's list, and are given only where an element's atoms differ by 0.05 e or more.", "A Bader charge is not an oxidation state: in a salt it's usually smaller, and in an alloy it also counts how the atoms share the space.", "Our own script averages the atoms' charges, and gives any maximum of the density on a bond between two like atoms of a non-metal or metalloid to those atoms.", "Electrons between the atoms, as in an electride, count as an atom's unless the density has a maximum there."], "values": {"mean_charges_e": {"Ba": 1.15, "Ga": -0.19, "Si": -1.03}, "charges_of_unlike_sites_e": {"Ba1": 1.09, "Ba2": 1.19, "Si1": -1.28, "Si2": -0.9}, "mean_basin_volumes_Å3": {"Ba": 29.3, "Ga": 21.1, "Si": 30.5}}, "structure": {"cell": {"a": 4.592, "b": 12.795, "c": 15.102}, "sites": [["Ba", "4c", 0, 0.1446, 0.25], ["Ba", "8f", 0, 0.4288, 0.1027], ["Ga", "8f", 0, 0.2668, 0.5994], ["Si", "4c", 0, 0.8361, 0.25], ["Si", "8f", 0, 0.164, 0.043]], "relaxed_in": "r²SCAN", "starting_structure": "a calculated one from the Alexandria database"}, "ground_state": {"method": "r²SCAN", "program": "our DFT code", "energy_above_hull_meV_per_atom": 102, "magnetic_order": "none"}, "run_times": {"this_property": ["Our DFT code, r²SCAN single point with Bader charges (16 atoms, 192 k-points): 17 s on 16 vCPUs (Intel Xeon)."]}}